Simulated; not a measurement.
{"formula": "Na4Zn2SnGe", "space_group": "Amm2", "property": "optical response and colour of a metal", "method": {"name": "r²SCAN", "program": "dft", "known_error": "In our tests on 21 metals, its reflectance near 633 nm missed the measured one by 4 percentage points in the median, but by 19 to 28 in copper, TiN and AuAl₂, and in an earlier test by 38 in VN."}, "notes": ["The spectrum is that of independent particles, without local fields or spin–orbit coupling. The free electrons' damping isn't calculated, but taken as 0.1 eV. The transitions between bands are smeared by 0.1 eV, and their lifetimes, which would smooth peaks and dips, are left out.", "A reflectance is a flat surface's at normal incidence, and the colour is that of its mirror reflection in daylight. They and ε are means over polarisations. The film is free-standing and has that mean ε, and the sunlight is AM1.5G. The sphere is far smaller than the wavelength, and a value for a range is a mean over photon energy."], "caution": "Some of these results are doubtful; see the notes after them.", "values": {"unscreened_plasma_energy_of_free_electrons_eV": null, "polarisation_of_plasmon_and_onset": "none, as they are those of the mean ε", "lowest_plasmon_eV": null, "interband_onset_eV": null, "reflectance_percent": {"450 nm": 57, "550 nm": 54, "633 nm": 50, "650 nm": 49}, "permittivity_at_633_nm": {"ε1": 21, "ε2": 22}, "interband_ε2": {"0.5 eV": 2.0, "0.75 eV": 2.8, "1 eV": 3.6, "1.25 eV": 7.4, "1.5 eV": 11, "2 eV": 24, "3 eV": 13, "5 eV": 4.2}, "colour_CIELAB": {"L*": 79, "a*": -2, "b*": -3, "C*": 3}, "sunlight_absorbed_by_an_opaque_piece_percent": 54, "daylight_through_a_10_nm_film_percent": 16, "width_of_hyperbolic_range_eV": 0.0, "absorption_of_a_small_sphere_in_water_um2_per_um3": {"400 to 700 nm": 12, "700 to 1350 nm": 1.7}, "mean_interband_ε2_from_800_to_2500_nm": 5.4}, "structure": {"cell": {"a": 5.533, "b": 9.372, "c": 7.626}, "sites": [["Na", "4d", 0, 0.1715, 0], ["Na", "4e", 0.5, 0.1792, 0.2872], ["Zn", "4c", 0.2555, 0, 0.6606], ["Sn", "2a", 0, 0, 0.3765], ["Ge", "2b", 0.5, 0, 0.9217]], "relaxed_in": "r²SCAN", "starting_structure": "a calculated one from the Open Quantum Materials Database"}, "ground_state": {"method": "r²SCAN", "program": "dft", "energy_above_hull_meV_per_atom": 16, "magnetic_order": "none"}, "notes_on_the_results": {"notes": ["In this method it is a semimetal, whose few free carriers depend on how the Fermi level is smeared. Their plasma energy comes out about 0.9 eV (1.1 along a, 0.8 along b and 0.5 along c), which is too rough to count as a value, and the plasmon gets none either.", "Up to 8 eV, the mean ε₂ of the transitions between bands has a local peak of 28 at 2.2 eV. It is already over 1 at 0.3 eV, the lowest energy that is looked at, so no onset is given.", "At 633 nm, by axis, ε is 23 + 23i along a, 18 + 9.8i along b and 22 + 32i along c. Depending on the polarisation, it reflects 52% along a, 42% along b and 57% along c, a contrast of 15 points.", "The absorption of a small sphere of it in water has no strong, clear peak between 0.5 and 5 eV, but rises to 123 μm² per μm³ by 5 eV. The sphere's plasmon needs ε₁ near −3.5 and a small ε₂.", "From 2.39 eV to 5.36 eV, ε₁ is negative for one polarisation and positive for another. But to count as hyperbolic it has to be larger in size than ε₂ in both, and no such range is 0.05 eV wide. Within that stretch it comes nearest at 3.44 eV, where ε is −6.6 + 9.4i along a, 2.8 + 6.9i along b and −9.8 + 11i along c."]}, "run_times": {"this_property": ["r²SCAN single point with independent-particle optics (8 atoms, 288 k-points, 100 bands, k·p interpolation between the k-points): 2.6 min on 4 vCPUs (AMD EPYC)."]}}